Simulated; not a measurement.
{"formula": "U2PuO6", "space_group": "Immm", "property": "effective masses", "method": {"name": "r²SCAN+U without spin–orbit coupling or phonons, as the bare bands' conductivity masses, averaged over each edge's carriers at 300 K", "program": "The DFT code and BoltzTraP2 26.3.1"}, "notes": ["A carrier's mass is the harmonic mean over directions.", "The distance to the next band is the least at one k-point, among the states within 0.1 eV of the edge.", "The masses are averaged over magnetic domains.", "A density-of-states mass is that of one band with both spins which would hold as many carriers.", "The moments are held in their order, which a real crystal may have lost at 300 K. Another order, even of nearly the same energy, can halve or double a heavy mass.", "These masses can depend strongly on the U, and with the same U two codes differed by a quarter in one of our tests. Real carriers in such a crystal may hop as small polarons, which are left out.", "In reality an actinide's 5f bands are much changed by spin–orbit coupling and by correlation, which are left out, so the figures for any edge that is made of them are only a rough guide.", "Coordinates of k are in the reciprocal axes of the conventional cell.", "The remaining notes are on the crystal's structure and ground state.", "A partly filled 5f shell has several states in r²SCAN, and a calculation can end in one that is up to 0.1 eV per atom above the lowest, with another gap and another ranking of the magnetic orders.", "The ground state's moments on uranium and plutonium are the spins alone, without the orbital moments that spin–orbit coupling brings. The real moments on uranium and plutonium, and their order, may be quite different, or they may vanish.", "An order of f orbitals can distort a crystal far more here than it really does.", "r²SCAN puts the filled 5f levels of plutonium too high and the empty ones too low, so the real gap may be much wider than r²SCAN's, as it was by 1.5 to 2 eV in our tests of three dioxides.", "r²SCAN+U can choose the wrong magnetic order, or give one to a crystal that really has none."], "caution": "Some of these results are doubtful; see the notes after them.", "values": {"electron_mass_mₑ": 3.4, "electron_masses_by_direction_mₑ": {"along b": 2.7, "along c": 3.3, "along a": 4.6}, "electron_density_of_states_mass_mₑ": 2.0, "effective_density_of_conduction_states_at_300_K_per_cm3": 6.9e+19, "conduction_bottom_at": "zone-boundary point k = (0.5, 0.5, 0)", "distance_to_the_next_conduction_band_of_its_spin_eV": 0.12, "distance_to_the_conduction_bottom_of_the_other_spin_eV": 1.15, "hole_mass_mₑ": 5.1, "hole_masses_by_direction_mₑ": {"along b": 3.2, "along c": 6.0, "along a": 9.9}, "hole_density_of_states_mass_mₑ": 6.3, "effective_density_of_valence_states_at_300_K_per_cm3": 4e+20, "valence_top_at": "near k = (0.38, 0.14, 0.93)", "distance_to_the_next_valence_band_of_its_spin_eV": 0.02, "distance_to_the_valence_top_of_the_other_spin_eV": 2.56}, "structure": {"cell": {"a": 3.864, "b": 5.44, "c": 11.563}, "sites": [["U", "4i", 0, 0, 0.3339], ["Pu", "2a", 0, 0, 0], ["O", "4h", 0, 0.2507, 0.5], ["O", "8l", 0, 0.2511, 0.1671]], "relaxed_in": "r²SCAN+U (U = 1 eV on uranium)", "starting_structure": "a calculated one from the Alexandria database"}, "ground_state": {"method": "r²SCAN+U", "program": "dft", "energy_above_hull_meV_per_atom": 5, "magnetic_order": "ferromagnetic"}, "notes_on_the_results": {"notes": ["The gap of these bands, 0.14 eV, is well under HSE06's, 0.90, so their edges may be other states than the real ones, or have other shapes.", "The remaining notes are on the crystal's structure and ground state.", "An order of the f orbitals strains the crystal by up to 1.7% and shifts atoms by up to 0.04 Å, which is averaged out in the structure that is given."], "on_the_method": {"known_error": "We have no test on magnets or on bands as narrow as its electrons' and holes', whose masses depend strongly on the functional and the U, and whose real carriers often hop as small polarons."}}, "run_times": {"this_property": ["r²SCAN+U single point with band energies, 6 runs (9 atoms, 360 k-points, spin-polarised): from 84 s (bands at 1 k-point) to 1.9 min (bands at 320 k-points) on 16 vCPUs, summing to 9.8 min.", "BoltzTraP2, band interpolation and Boltzmann transport (9 atoms, 6 bands, 733 irreducible k-points): 16 s on 4 vCPUs (Intel Xeon).", "Together these used 2.6 vCPU-hours."]}}